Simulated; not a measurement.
{"film": "amorphous Ga–Zn oxide (Ga:Zn = 1:2)", "defect": "one added H", "method": "Plane-wave PAW DFT in VASP 6.6.1, with the potentials In_d, Ga_d_GW, Zn, O and H, at 450 eV, in a periodic amorphous cell of about 72 metal atoms, made self-consistent at the one k-point (¼, ¼, ¼). Each run begins with a rough one in PBEsol, which in a charged cell gives a BRMIX warning, as it starts from neutral atoms. Every run is a single point at a structure that r²SCAN relaxed in our DFT code, in a cell that a learned potential had quenched. A defect's structure is a minimum from a search about one site. It needn't be the lowest there, nor its charge the stable one. The cell has one defect for about 100 O, and a uniform background cancels any charge. Its O are matched to the perfect film's by the least movement, which also names any vacant site, and a distance from the defect is from the nearest of that site and its H. r²SCAN and LAK are meta-GGAs, and HSE06 is a screened hybrid. A shift is a core electron's binding energy, as XPS sees it, less its element's mean in the perfect cell. An initial-state shift has no hole, and is that of the depth of r²SCAN's 1s level, for the metals too. A shift with the hole comes from the cost in total energy of taking an electron from one atom's O 1s, In 3d, Ga 2p or Zn 2p shell and out of the cell, while the valence electrons relax, without spin, and the atoms and the other core electrons are held. That cost less the 1s level's depth is set against its mean over eight O, or two atoms of that metal, drawn at random from the perfect cell, and the difference is added to the initial-state shift. A defect's cell is aligned with the perfect one on the levels of the half of the atoms that lie furthest from the defect. The atoms described are any hydroxyl's O, the nearest metal to any H on metal and, where electrons are trapped, the nearby metal or pair of metals whose spheres gain most s electrons in r²SCAN. Beside an H, those must also match the metals that hold the electrons in our DFT code. If that leaves no O or no metal, the most changed one is added, which is that within 4 Å whose 1s level the defect moves most, up or down. In, Ga and Zn count as bonded to O within 2.65, 2.35 and 2.5 Å, and to H within 2.45, 2.2 and 2.25, and H to O within 1.3.", "film's_making": "The film is modelled by 7 cubic, periodic and stoichiometric cells of 156 atoms, with no surface and no hydrogen of their own. A learned potential cooled each from a melt, at 30 K/ps from 1,900 to 700 K, at no pressure. Most compositions were cooled more slowly, but those like this one then tend to crystallise. 1 more of this film's cells was dropped for beginning to crystallise. r²SCAN relaxed the cells to zero pressure, though a cube keeps a shear stress of about 1 GPa, and aged them: it put a vacancy (neutral, and +2) or a proton at each O, or a hydride beside each metal atom, relaxed, undid that and relaxed again, and kept any form that was over 0.04 eV lower with no O–O or metal–metal bond. A wider search can still find lower ones. A sputtered or ALD film isn't made so, and its structure may differ.", "known_errors": "An initial-state shift can have the wrong sign beside a defect: in our first 450 or so defects, r²SCAN's hole added 0.4 to 1.0 eV at a hydroxyl, and took 0.3 to 1.0 eV from a metal with trapped electrons, 0.2 ± 0.1 from a hydride's metal and 0.1 ± 0.2 from an O beside a vacancy. Beside a charged defect that was alone, with no free carriers, the shifts would be roughly 0.2 eV higher for each positive charge and lower for each negative one, which can be 100% of them, and that isn't added. The few drawn atoms leave the zero of the shifts with a hole unsure by about 0.04 eV, or 8% of a shift of 0.5 eV. In five defects' cells, a cutoff of 600 eV or four k-points moved r²SCAN's shifts by at most 0.01 eV, or 2% of their mean size. Between gases, such shifts were within about 5% of those of PySCF with all electrons, though each metal had only two or three gases. No larger cell was tried, and no second code has repeated a film.", "lab_check": "Against hydroxyls' measured O 1s shifts in eight crystalline hydroxides and oxyhydroxides, r²SCAN's were 14% (0.16 eV) off on average, mostly too small, which passes our bar of 25%. LAK's and HSE06's were 12% off. In amorphous InGaZnO₄, ZnGa₂O₄ and ZnAl₂O₄, seven separations of O 1s from a metal's line, less the same in that metal's own oxide, were 92% (0.23 eV) off in r²SCAN, which misses that bar, though the sources themselves scatter by 0.1 to 0.3 eV. The shifts of metal–metal bonds in GaSe and InSe had the right sign and were 33% too small, but are too few for a test. No shift at a vacancy or a hydride was checked.", "series": "XPS shifts: added H atoms in amorphous Ga–Zn oxide (Ga:Zn = 1:2)", "cell": {"name": "cell 7, site 140", "atoms_with_no_defect": "Ga24 Zn48 O84", "side_Å": 12.62, "film's_density_g/cm³": 5.14}, "charge": "+1", "hydrogen_is": "a hydroxyl", "atoms_within_4_Å_of_the_defect_or_described_below,_by_their_numbers_in_this_cell,_xyz_in_Å": "H 156: 0.00 0.00 0.00; O 89: 0.51 -0.84 0.11; O 82: -0.72 1.63 -0.46; Zn 45: 2.09 -0.14 1.08; Zn 38: -0.81 -1.79 1.33; Zn 25: 1.53 -1.03 -1.60; O 143: 1.39 1.59 1.39; Ga 9: -0.77 1.16 -2.22; O 131: -2.26 -1.59 0.09; O 120: -0.68 -0.35 2.67; O 140: 0.73 0.27 -2.69; Zn 26: -0.28 1.49 2.41; Zn 24: 1.02 2.67 -0.21; Ga 0: -3.13 -0.17 -0.57; O 115: 3.17 -0.64 -0.52; O 113: -2.36 0.16 -2.28; Zn 37: -2.21 2.64 0.28; O 98: 0.22 -3.62 0.89; O 79: 2.72 2.35 -1.04; O 83: -3.62 1.25 0.63; O 99: -1.72 2.81 2.18", "about_this_form": ["The film doesn't go back once this defect is undone, so its changes include a lasting rearrangement."], "atoms": [{"line": "O 1s of atom 89", "is": "a hydroxyl's O", "neighbours_(and_how_many_O_each_metal_has)": "Zn at 1.99 Å (4 O), Zn at 2.01 Å (4 O), Zn at 2.03 Å (5 O); H at 0.985 Å", "from_the_defect_Å": 0.99, "in_the_perfect_film": "Zn at 1.93 Å (4 O), Zn at 1.97 Å (4 O), Zn at 2.02 Å (4 O), Ga at 2.07 Å (5 O)", "moved_from_there_Å": 1.22, "initial-state_shift_in_r²SCAN_eV": 0.13, "of_which_the_change_from_the_perfect_film_eV": 0.48, "shift_with_the_hole_eV": {"r²SCAN": 0.8, "LAK": 0.9, "HSE06": 0.77}}, {"line": "Zn 2p of atom 25", "is": "the most changed metal within 4 Å", "neighbours": "O at 1.88, 1.95, 2.01 and 2.01 Å; nearest metal Zn at 2.89 Å", "from_the_defect_Å": 2.44, "in_the_perfect_film": "O at 1.89, 2.01, 2.02 and 2.02 Å; nearest metal Zn at 2.74 Å", "moved_from_there_Å": 0.51, "initial-state_shift_in_r²SCAN_eV": -0.4, "of_which_the_change_from_the_perfect_film_eV": -0.31, "shift_with_the_hole_eV": {"r²SCAN": -0.37, "LAK": -0.41, "HSE06": -0.41}}], "other_atoms_within_4_Å": {"columns": "the atom (and its neighbours), its distance from the defect in Å, its initial-state shift in r²SCAN, and the change in that from the perfect film, in eV", "rows": ["O 82 (GaZn2) 1.84 -0.40 0.12", "Zn 45 (4 O) 2.36 -0.20 0.01", "Zn 38 (5 O, was 4 O) 2.37 -0.93 -0.15", "O 143 (Zn4) 2.53 -0.65 -0.48", "Ga 9 (4 O) 2.62 -0.56 -0.08", "O 131 (GaZn2) 2.77 -0.72 -0.28", "O 120 (Zn3) 2.78 -0.87 0.08", "O 140 (GaZn2) 2.80 -0.53 -0.33", "Zn 26 (4 O) 2.85 -0.55 0.18", "Zn 24 (4 O) 2.87 -0.65 -0.24", "Ga 0 (4 O) 3.19 -0.33 -0.06", "O 115 (Zn4) 3.27 -0.27 0.16", "O 113 (Ga3) 3.29 0.22 0.08", "Zn 37 (4 O) 3.45 -0.36 0.08", "O 98 (GaZn3, was GaZn2) 3.73 -0.04 0.92", "O 79 (GaZn2) 3.74 -0.60 -0.30", "O 83 (GaZn3) 3.88 -0.14 0.06", "O 99 (Zn4) 3.95 -0.06 0.03"]}, "initial-state_shifts_in_r²SCAN_of_the_cell's_83_O_other_than_a_hydroxyl's": {"mean_change_from_the_perfect_film_of_the_11_within_4_Å_eV": 0.01, "greatest_eV": {"here": 0.91, "at_the_same_sites_in_the_perfect_film": 1.23}, "number_over_+0.8_eV": {"here": 3, "at_the_same_sites_in_the_perfect_film": 1}}, "rough_addition_to_the_shifts_beside_the_defect_if_it_were_alone,_with_no_background_or_free_carriers,_as_a_point_charge_in_the_film's_calculated_static_permittivity_eV": 0.25, "mean_seconds_for_one_hole_on_16_vCPUs,_with_the_last_two_starting_from_r²SCAN's_orbitals": {"the start in PBEsol": 240, "r²SCAN": 320, "LAK": 344, "HSE06": 2644}, "run_times": ["r²SCAN ground state, with core levels and field gradients, in VASP, 2 runs (156 to 157 atoms): 466 to 470 s each on 16 vCPUs (AMD EPYC, Intel Xeon).", "single points with a core hole in r²SCAN, then LAK, then HSE06, in VASP, 2 runs (157 atoms): 3,145 to 3,955 s each on 16 vCPUs (AMD EPYC).", "LAK ground state, with core levels and field gradients, in VASP (157 atoms): 431 s on 16 vCPUs (AMD EPYC).", "HSE06 ground state, with core levels and field gradients, in VASP (157 atoms): 2,963 s on 16 vCPUs (AMD EPYC)."]}